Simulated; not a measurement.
{"formula": "AcAsO", "space_group": "Cmcm", "property": "electric field gradients and quadrupole couplings", "method": {"name": "r²SCAN", "program": "dft", "known_error": "In our tests on 74 crystals, 83 quadrupole couplings of various elements lay typically 10% from the measured ones, and within 25% four times in five, though small ones can be far off."}, "notes": ["The gradients are for atoms at rest. Vzz is the tensor's principal value of largest size. A coupling is the size of eQVzz/h, for the isotope's tabulated quadrupole moment Q (Stone, IAEA, INDC(NDS)-0833, 2021).", "We haven't compared a gradient at Ac with measurement, so the known error doesn't cover it.", "The values leave out spin–orbit coupling."], "caution": "Some of these results are doubtful; see the notes after them.", "structure": {"cell": {"a": 4.307, "b": 14.428, "c": 4.285}, "sites": [["Ac", "4c", 0, 0.1634, 0.25], ["As", "4c", 0, 0.458, 0.25], ["O", "4c", 0, 0.7473, 0.25]], "relaxed_in": "r²SCAN", "starting_structure": "a calculated one from the Alexandria database"}, "values": {"sites": {"Ac": {"Vzz_1e21_V_per_m2": 18.9, "asymmetry": 0.26}, "As": {"Vzz_1e21_V_per_m2": 23.2, "asymmetry": 0.03, "Vzz_axis": "along c", "isotope": "75As", "quadrupole_coupling_size_MHz": 174, "highest_NQR_line_MHz": 87.2}, "O": {"Vzz_1e21_V_per_m2": -0.52, "asymmetry": 0.6, "isotope": "17O", "quadrupole_coupling_size_MHz": 0.323, "highest_NQR_line_MHz": 0.091}}}, "ground_state": {"method": "r²SCAN", "program": "dft", "energy_above_hull_meV_per_atom": 0, "magnetic_order": "none"}, "notes_on_the_results": {"notes": ["At As, a coarser mesh of k-points changes the gradient by 10%.", "By Löwdin's projections, As's p orbital along the axis of Vzz holds 0.90 electrons, and the two across it 1.28 each on average. These counts move charge from anions to cations, so they compare only between sites with like neighbours, and to about 0.03 electron. In our tests such counts followed large changes of a gradient, but not always those of about 10%.", "At Ac and O, a coarser mesh of k-points may change the gradient by up to a quarter, or by 0.04 × 10²¹ V/m² where it is small."]}, "run_times": {"this_property": ["r²SCAN single point with electric field gradients, 2 runs (6 atoms): 16 s (1,536 k-points) and 34 s (2,940 k-points) on 16 vCPUs (Intel Xeon).", "r²SCAN single point (6 atoms, 672 k-points): 36 s on 4 vCPUs (Intel Xeon).", "Together these used 16 vCPU-minutes."]}}